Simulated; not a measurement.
{"film": "amorphous In–Ga–Zn oxide (In:Ga:Zn = 3:2:1)", "defect": "a proton", "series": "Protons in whole cells of amorphous In–Ga–Zn oxides, from film to film", "method": "Plane-wave PAW DFT in our DFT code, at the one k-point (¼, ¼, ¼) and at the film's own fixed lattice. r²SCAN found the structures, with the middle of a smooth cutoff at 330 eV in the searches and then at 540 eV. HSE06, DD-PBE0 and HISS are single points at those structures, at 510 eV. DD-PBE0 has 1/ε∞ = 0.267 of exact exchange, by the film's calculated ε∞, and HISS is a double range-separated hybrid. An even number of electrons was relaxed without spin, and then tested for a lower magnetic state in r²SCAN, but not in the hybrids. \"HSE06, relaxed\" has each structure converged again in HSE06. The search alone was at the k-point (½, ½, ½). A site is named by the metals about its O in the perfect film. The proton was relaxed from three starts on every O, and from more on the lower ones, with no anneal of the film. The hydride was relaxed in holes throughout the cell, and again about the lowest. A minimum or a hop wasn't kept if its atoms that move over 0.5 Å are 20 or more, and form a chain across the cell, and so join their own images. A glass can relax for good when it's disturbed. So at low or limiting minima the defect was undone and the film relaxed, and any gain of over 0.05 eV was added back there, and at each minimum that is nearer to that film than to the first. That test can miss a gain, so a low site may still owe some of its depth to one. It can also find a gain that a form hadn't taken, which puts that form too high. H⁻ was also searched at a few single sites of the same cell, at (¼, ¼, ¼) and with its hops. The lowest of those forms count too where, after tests for a chain and for a gain, they lie clearly under the others in r²SCAN or in a hybrid's single point. At −1, H was also searched throughout the cell as a hydroxyl beside two electrons that metals trap, mostly by drawing two metals together as the O between them made way. That search was at (¼, ¼, ¼), and passed over any form whose undoing left the glass itself lower. Each such form has its own correction for images. It had no hops, so how fast it arises is unknown. Hops between those minima were then tried in rounds, the likeliest to carry the flow first, by nudged elastic bands or from guessed saddles, and each saddle was converged and relaxed down both sides. It gets the lesser of their gains, and lies no lower than either. A converged elastic band also joins its own ends, at its top, and a low one that failed to was run longer, with twice the images. A band can step over a narrow saddle or a gain, or pass through a minimum or a hop that spans the cell, and so may join its ends too low. The search paired only minima whose O lie within 3.5 Å in the perfect film, and tried at most two hops between two O. But the film can shift two O together, so a last stage also allowed pairs whose O lie further apart, and any hop that was guessed to be low. It tried those that were likely to lower the way across, in up to six rounds. The long-range barrier is the top of the lowest way that was found from a site to its own periodic image, over the cell's lowest site, without the zero-point energy. The diffusivity D is that of one defect in equilibrium on the whole periodic network, as the mean of three axes. The search aims at the lowest way in any direction, so D is often that of one channel, which repeats from cell to cell. Rates are from harmonic transition-state theory with quantum modes and no thermal expansion, times Skodje and Truhlar's tunnelling factor for a parabolic barrier. A prefactor is one saddle's rate divided by exp(−barrier/kT), so it includes the zero-point energy, which the barrier leaves out. Every method's rate has r²SCAN's prefactor, in which any other mode within 15 cm⁻¹ of zero counts as 15. The modes are the whole cell's, at the search's settings. A site's share of the time includes its vibrations' free energy, and a rate from the lowest site counts only for that site's share. Only the sites and saddles that matter most were converged at 540 eV, and have their own hybrids and modes. The rest keep the search's energies, moved as those moved on average, though a hybrid can reorder them by a few tenths of an eV. A linear fit of ours, of the hybrids' energies to interatomic distances, then picked any further minima of charge +1 that a hybrid might put under the lowest, and up to three of those were converged too. One was passed over if it lay in another relaxed film, or if its own or a neighbour's undoing showed a gain in r²SCAN, or by that fit one of over half its depth in a hybrid. No value is the fit's. It also picked saddles to converge, where their assumed heights made a hybrid's way across seem too low or too high. A step's free energy is never taken as lower than that of either end. Where unconverged minima more than halved D in that way, the weightiest were converged too. A missed hop would make D too low, and a missed deeper site too high. A real film also has rarer and deeper sites than one cell, and other defects that trap, so fewer defects should move more slowly there. A formation energy has the Fermi level at the same method's conduction edge, with the atoms at rest, counts O from ½O₂ and H from ½H₂, and has Kumagai and Oba's correction for a charge's images, as the mean over the cell's converged structures at that charge. The level is the Fermi level at which the lowest forms that were found at the two charges tie, wherever they lie in the cell. It's counted from that edge, so one in the gap is negative. D at the edge is for the Fermi level at the conduction edge, if the proton freely becomes the cell's lowest hydride or, where that was searched, its lowest hydroxyl beside two trapped electrons, which are assumed not to move. It counts H's own three modes in each. A hydride can in fact hop, which may raise it by several decades where the (+1/−1) level is in the gap, while a lower form at −1 would lower it. In, Ga and Zn count as bonded to O within 2.65, 2.35 and 2.5 Å, and to H within 2.45, 2.2 and 2.25. A bond to O is broken or made if it passes that by 0.15 Å on both sides.", "film's_making": "The film is modelled by 8 cubic, periodic and stoichiometric cells of 174 atoms, with no surface and no hydrogen of their own. A learned potential cooled each from a melt, at 10 K/ps from 1,900 to 700 K, at no pressure. r²SCAN relaxed the cells to zero pressure, though a cube keeps a shear stress of about 1 GPa, and aged them: it put a vacancy (neutral, and +2) or a proton at each O, or a hydride beside each metal atom, relaxed, undid that and relaxed again, and kept any form that was over 0.04 eV lower with no O–O or metal–metal bond. A wider search can still find lower ones. A sputtered or ALD film isn't made so, and its structure may differ.", "known_errors": "In six cells of different compositions, r²SCAN's search went on with more starts at every O and about 70% more hops, but within its limits on which minima it pairs. That moved the barrier by at most 0.04 eV (3%), and D at 300 °C by at most 0.4 of a decade. An anneal by a learned potential, of 32 ps at up to 900 K, then led to a deeper site in two, by 0.12 and 0.18 eV (9 and 15% of the barrier, and about a decade in D), or in all six, by up to 0.5, if changes that span the cell count. In 14 cells the lowest site and the two weightiest saddles were converged again in a cell eight times as large, in r²SCAN at the lower cutoff and with no new search. The heights of 27 saddles moved by 0.12 eV (root mean square; 9% of the mean barrier), and by up to 0.3, while 1 didn't converge. None of those cells was of lowered density. Some of a site's depth in a hybrid may be a gain of the film's that r²SCAN lacks. The remaining tests were of single hops in such films. At the full cutoff and with opposite finite differences, 12 hops' r²SCAN prefactors moved by 0.08 of a decade (root mean square; 20%), but the harmonic approximation itself wasn't tested. At the same structures, 31 r²SCAN barriers differed in VASP by 0.05 eV (root mean square; 6%). Against the RPA at the same structures, 36 barriers of defects with H were on average 12% lower in r²SCAN, and 7 to 8% in HSE06 and DD-PBE0, while HISS's scattered by 12%. For 24 of bare vacancies, the root mean square difference was 5% in HSE06 and DD-PBE0, 10% in r²SCAN and 14% in HISS.", "lab_check": "For H⁺ in crystalline In₂O₃, HSE06's diffusivity at 450 °C was 6 times the measured one, within our bar of 30 times, but its activation energy was 44% (0.21 eV) too high, which misses our bar of 25%. In amorphous InGaZnO₄, HSE06's diffusivity (a geometric mean of eight cells) was off from four measured ones by a factor of 12 (from the logarithms' root mean square), within the bar of 30, being about 12 times too low at 100 °C and 19 times too high at 400. Its activation energy was 54% (0.44 eV) over the slope through those four, which misses the bar of 25%, and the other methods' were 46 to 68% over. The search was widened after the first comparison, in which HSE06 had a factor of 14 and 61%. The four are from one study, by way of a later paper's figure, of films rich in H whose ratio we took to be 1:1:1, and don't lie on one line: deuterium's slope up to 200 °C is 0.89 eV, and H's from 300 °C is 1.29. In crystalline ZnO, where we set no bar as measured slopes disagree, HSE06's diffusivity at 300 °C was about 85 times two measured ones, which traps may lower. Models of films' anneals and transistors' drift that were built on like calculations have missed their tests against measurements.", "cell": {"name": "cell 7", "atoms": "In36 Ga24 Zn12 O102", "side_Å": 13.07, "film's_density_g/cm³": 6.15, "defects_per_cm³": "4e+20"}, "search": "456 relaxations and 367 tried hops (7 of them in the last stage) gave 326 minima and 281 saddles that were kept. Of those, 7 sites and 8 tops were converged at 540 eV and kept, which in r²SCAN at 300 °C have 99% of the defect's time and 82% of the resistance. The main ones are given.", "lowest_sites": [{"site": "O 141 (In2Ga)", "hydrogen": [{"nearest_O_Å": 1.002, "next_O_Å": 1.7, "between_those_O_Å": 2.69, "nearest_O's_metals": "Ga at 2.10 Å (5 O), In at 2.15 Å (6 O), In at 2.40 Å (6 O)", "Bader_charge_e": 0.62}], "film's_change": {"furthest_move": "O by 0.27 Å"}, "over_the_lowest_eV": {"r²SCAN": 0.0, "HSE06": 0.0, "DD-PBE0": 0.0, "HISS": 0.01, "HSE06, relaxed": 0.0}, "share_of_the_defect's_time_in_r²SCAN": {"100 °C": "61%", "400 °C": "37%"}}, {"site": "O 141 (In2Ga)", "hydrogen": [{"nearest_O_Å": 1.003, "next_O_Å": 1.7, "between_those_O_Å": 2.69, "nearest_O's_metals": "Ga at 2.11 Å (5 O), In at 2.14 Å (6 O), In at 2.39 Å (6 O)", "Bader_charge_e": 0.62}], "film's_change": {"furthest_move": "In by 0.57 Å", "move_over_0.5_Å": "1 In", "bonds_broken": "1 In–O", "bonds_made": "1 In–O"}, "over_the_lowest_eV": {"r²SCAN": 0.03, "HSE06": 0.03, "DD-PBE0": 0.03, "HISS": 0.04, "HSE06, relaxed": 0.03}, "share_of_the_defect's_time_in_r²SCAN": {"100 °C": "34%", "400 °C": "31%"}}, {"site": "O 99 (In2Ga)", "hydrogen": [{"nearest_O_Å": 0.995, "next_O_Å": 1.76, "between_those_O_Å": 2.71, "nearest_O's_metals": "Ga at 1.86 Å (4 O), In at 2.19 Å (6 O)", "Bader_charge_e": 0.64}], "film's_change": {"furthest_move": "In by 1.10 Å", "move_over_0.5_Å": "2 In and 2 O", "bonds_broken": "3 In–O", "bonds_made": "2 In–O"}, "over_the_lowest_eV": {"r²SCAN": 0.16, "HSE06": 0.09, "DD-PBE0": 0.08, "HISS": 0.0, "HSE06, relaxed": 0.07}, "share_of_the_defect's_time_in_r²SCAN": {"100 °C": "2%", "400 °C": "12%"}}], "lowest_way_across_in_r²SCAN": {"steps": 16, "sites": "O 170 (InGaZn2), O 115 (In2GaZn), O 158 (In3Zn), O 111 (In2Ga), O 141 (In2Ga), O 162 (InGaZn2), O 170 (InGaZn2)"}, "limiting_steps": [{"step": "the proton turns on its O", "top": "a saddle", "sites": ["In4"], "H_moves_Å": 2.46, "film's_change": {"furthest_move": "O by 0.54 Å", "move_over_0.5_Å": "1 O", "bonds_broken": "1 In–O"}, "hydrogen": [{"nearest_O_Å": 0.978, "next_O_Å": 1.98, "between_those_O_Å": 2.76, "nearest_O's_metals": "In at 2.28 Å (6 O), In at 2.29 Å (6 O), In at 2.32 Å (6 O)", "Bader_charge_e": 0.58}], "atoms_within_3.5_Å_of_the_moving_H_xyz": "H 0.00 0.00 0.00; O -0.88 0.13 -0.41; O 1.03 -1.57 0.65; In 0.68 1.41 -1.55; In -1.19 -1.50 1.15; O 1.76 1.43 0.25; O -0.89 -0.03 2.63; O 1.18 -0.19 -2.73; In 0.96 -2.70 -1.08; O -1.37 -2.88 -0.37; In -2.57 0.51 -1.90; O -0.55 3.24 -0.17; In -0.06 1.84 2.79; O -1.08 1.93 -2.59", "imaginary_wavenumber_cm⁻¹": 465, "over_the_lowest_site_eV": {"r²SCAN": 1.45, "HSE06": 1.46, "DD-PBE0": 1.46, "HISS": 1.45, "HSE06, relaxed": 1.44}, "prefactor_from_r²SCAN's_lowest_site_THz": {"100 °C": 520.0, "200 °C": 510.0, "300 °C": 520.0, "400 °C": 530.0}, "share_of_the_network's_resistance_in_r²SCAN": {"100 °C": "36%", "400 °C": "35%"}, "sets_the_barrier_in": ["HISS"]}, {"step": "the proton turns on its O", "top": "a saddle", "sites": ["InGaZn2"], "H_moves_Å": 0.96, "film's_change": {"furthest_move": "Zn by 0.84 Å", "move_over_0.5_Å": "1 Zn", "bonds_broken": "1 Zn–O", "bonds_made": "1 Ga–O and 1 Zn–O"}, "hydrogen": [{"nearest_O_Å": 0.975, "next_O_Å": 2.19, "between_those_O_Å": 2.92, "nearest_O's_metals": "Zn at 1.95 Å (3 O), Ga at 2.10 Å (5 O), Zn at 2.29 Å (5 O), In at 2.29 Å (6 O)", "Bader_charge_e": 0.59}], "atoms_within_3.5_Å_of_the_moving_H_xyz": "H 0.00 0.00 0.00; O 0.90 0.13 0.35; Zn -0.87 0.53 1.74; O -1.79 1.24 0.21; In 1.50 0.42 -1.84; O -1.05 -1.43 1.69; O -0.61 0.14 -2.39; Zn 1.66 -1.46 1.19; Ga 1.53 2.06 0.87; Ga -2.25 0.67 -1.48; O 1.44 2.33 -0.93; O 2.04 -1.61 -1.32; O 0.37 1.87 2.37; O -2.97 -1.04 -1.05", "imaginary_wavenumber_cm⁻¹": 76, "over_the_lowest_site_eV": {"r²SCAN": 1.34, "HSE06": 1.35, "DD-PBE0": 1.35, "HISS": 1.37, "HSE06, relaxed": 1.35}, "prefactor_from_r²SCAN's_lowest_site_THz": {"100 °C": 22.0, "200 °C": 23.0, "300 °C": 25.0, "400 °C": 26.0}, "share_of_the_network's_resistance_in_r²SCAN": {"100 °C": "37%", "400 °C": "10%"}}, {"step": "the proton turns on its O", "top": "a saddle", "sites": ["In4"], "H_moves_Å": 2.7, "film's_change": {"furthest_move": "O by 0.73 Å", "move_over_0.5_Å": "1 O"}, "hydrogen": [{"nearest_O_Å": 0.975, "next_O_Å": 1.86, "between_those_O_Å": 2.68, "nearest_O's_metals": "In at 2.24 Å (6 O), In at 2.25 Å (5 O), In at 2.37 Å (6 O)", "Bader_charge_e": 0.58}], "atoms_within_3.5_Å_of_the_moving_H_xyz": "H 0.00 0.00 0.00; O 0.10 0.16 -0.96; O -1.28 -0.59 1.22; In -2.10 0.30 -0.54; O 1.54 0.63 1.56; In 2.28 0.55 -0.57; In 0.70 -1.27 1.93; O -0.86 2.23 1.78; O 2.50 -1.63 -0.70; Ga 0.84 2.72 1.31; O 1.83 2.57 -0.22; In 1.25 -1.93 -2.33; In 0.00 1.05 -3.15; O -0.36 -2.95 -1.54; O -2.13 1.22 -2.45; O -0.19 -3.07 1.62", "imaginary_wavenumber_cm⁻¹": 317, "over_the_lowest_site_eV": {"r²SCAN": 1.41, "HSE06": 1.44, "DD-PBE0": 1.45, "HISS": 1.49, "HSE06, relaxed": 1.43}, "prefactor_from_r²SCAN's_lowest_site_THz": {"100 °C": 410.0, "200 °C": 400.0, "300 °C": 400.0, "400 °C": 410.0}, "share_of_the_network's_resistance_in_r²SCAN": {"100 °C": "1%", "400 °C": "13%"}}, {"step": "the proton moves to another O", "top": "a saddle", "sites": ["InGaZn2", "InGaZn2"], "H_moves_Å": 1.62, "film's_change": {"furthest_move": "Zn by 1.07 Å", "move_over_0.5_Å": "1 Zn", "bonds_broken": "1 In–O and 1 Zn–O", "bonds_made": "1 In–O and 1 Zn–O"}, "hydrogen": [{"nearest_O_Å": 1.157, "next_O_Å": 1.33, "between_those_O_Å": 2.46, "nearest_O's_metals": "Zn at 1.98 Å (4 O), Ga at 2.02 Å (5 O), Zn at 2.20 Å (5 O), In at 2.22 Å (6 O)", "Bader_charge_e": 0.6}], "atoms_within_3.5_Å_of_the_moving_H_xyz": "H 0.00 0.00 0.00; O 1.10 -0.30 0.22; O -1.23 0.50 0.13; Zn -0.33 -0.15 1.88; Ga -1.90 0.10 -1.56; Ga 1.88 1.48 0.76; O -0.31 -0.43 -2.52; In 1.77 -0.10 -1.89; O -0.75 -2.02 1.66; O 1.81 1.83 -1.02; O 0.76 1.36 2.32; Zn 1.96 -2.00 0.74; O -1.46 2.00 -2.07; Zn -3.01 0.57 1.08; O -2.64 -1.59 -1.12; O 2.34 -2.15 -1.34; O -2.09 -0.02 2.80", "imaginary_wavenumber_cm⁻¹": 748, "over_the_lowest_site_eV": {"r²SCAN": 1.4, "HSE06": 1.41, "DD-PBE0": 1.42, "HISS": 1.47, "HSE06, relaxed": 1.41}, "prefactor_from_r²SCAN's_lowest_site_THz": {"100 °C": 600.0, "200 °C": 320.0, "300 °C": 210.0, "400 °C": 160.0}, "share_of_the_network's_resistance_in_r²SCAN": {"100 °C": "10%", "400 °C": "5%"}, "sets_the_barrier_in": ["r²SCAN", "HSE06", "DD-PBE0", "HSE06, relaxed"]}], "long-range_barrier_eV": {"r²SCAN": 1.4, "HSE06": 1.41, "DD-PBE0": 1.42, "HISS": 1.45, "HSE06, relaxed": 1.41}, "its_range_across_methods": {"eV": 0.05, "percent_of_their_mean": 3}, "that_barrier_plus_the_lowest_site's_formation_energy_eV": {"r²SCAN": 0.0, "HSE06": 0.17, "DD-PBE0": 0.53, "HISS": 0.54, "HSE06, relaxed": 0.2}, "level_(+1/−1)_between_the_lowest_forms,_with_H⁻_alone_at_−1,_from_the_conduction_edge_eV": {"r²SCAN": 1.15, "HSE06": 1.02, "DD-PBE0": 0.64, "HISS": 0.6, "HSE06, relaxed": 0.98}, "that_level_with_the_lower_of_H⁻_and_a_hydroxyl_beside_two_trapped_electrons_eV": {"r²SCAN": 0.88, "HSE06": 0.64, "DD-PBE0": 0.28, "HISS": 0.28, "HSE06, relaxed": 0.6}, "methods_agree_on_that_one's_sign": true, "diffusivity": {"100 °C": {"log10_of_D_in_cm²/s": {"r²SCAN": -19.0, "HSE06": -19.2, "DD-PBE0": -19.3, "HISS": -19.8, "HSE06, relaxed": -19.2}, "range_in_decades": 0.8, "log10_of_D_at_the_edge": "the same", "proton's_over_deuteron's_in_r²SCAN": 1.4}, "200 °C": {"log10_of_D_in_cm²/s": {"r²SCAN": -15.1, "HSE06": -15.3, "DD-PBE0": -15.3, "HISS": -15.9, "HSE06, relaxed": -15.3}, "range_in_decades": 0.8, "log10_of_D_at_the_edge": "the same", "proton's_over_deuteron's_in_r²SCAN": 1.4}, "300 °C": {"log10_of_D_in_cm²/s": {"r²SCAN": -12.6, "HSE06": -12.8, "DD-PBE0": -12.8, "HISS": -13.3, "HSE06, relaxed": -12.7}, "range_in_decades": 0.7, "log10_of_D_at_the_edge": "the same", "proton's_over_deuteron's_in_r²SCAN": 1.4}, "400 °C": {"log10_of_D_in_cm²/s": {"r²SCAN": -10.8, "HSE06": -11.0, "DD-PBE0": -11.0, "HISS": -11.5, "HSE06, relaxed": -11.0}, "range_in_decades": 0.7, "log10_of_D_at_the_edge": "the same", "proton's_over_deuteron's_in_r²SCAN": 1.4}}, "Arrhenius_fit_of_D": {"activation_energy_eV": {"r²SCAN": 1.37, "HSE06": 1.37, "DD-PBE0": 1.37, "HISS": 1.39, "HSE06, relaxed": 1.37}, "log10_of_D0_in_cm²/s": {"r²SCAN": -0.5, "HSE06": -0.7, "DD-PBE0": -0.7, "HISS": -1.1, "HSE06, relaxed": -0.7}}, "notes": ["The defect was undone at 43 minima of charge +1, and the film gained under 0.05 eV at each."], "run_times": ["rough r²SCAN relaxations of a search, in our DFT code, 49 runs (174 atoms): 8 to 19 s each on one H200.", "rough r²SCAN searches for saddles, from guesses or nudged elastic bands, with their descents, in our DFT code, 120 runs (175 atoms): 29 to 145 s each on one H200.", "rough r²SCAN searches for saddles, from guesses or nudged elastic bands, with their descents, in our DFT code, 7 runs (175 atoms): 235 to 538 s each on 8 vCPUs (AMD EPYC).", "r²SCAN relaxation and single point, in our DFT code, 7 runs (175 atoms): 13 to 23 s each on one H200.", "single points in HSE06, DD-PBE0, HISS, with the search for lower states, in our DFT code, 15 runs (175 atoms): 42 to 67 s each on one H200.", "HSE06 relaxation and single point, in our DFT code, 7 runs (175 atoms): 26 to 36 s each on one H200.", "the whole cell's rough r²SCAN force constants, by finite differences, in our DFT code, 15 runs (175 atoms): 137 to 228 s each on one H200.", "r²SCAN saddle search and single point, in our DFT code, 8 runs (175 atoms): 13 to 27 s each on one H200.", "HSE06 saddle search and single point, in our DFT code, 8 runs (175 atoms): 28 to 41 s each on one H200.", "the molecule H₂ in each method, in our DFT code (2 atoms): 179 s on 8 vCPUs (AMD EPYC)."]}